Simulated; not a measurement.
{"formula": "C6H18N2O6S2Zn", "space_group": "C2/c", "property": "refractive index and optical absorption", "method": {"name": "r²SCAN+rVV10 by independent particles, moved to HSE06's gap, without excitons, local fields, phonons or spin–orbit coupling", "program": "dft", "known_error": "In our tests on 54 crystals with direct gaps over 1.2 eV, it missed the refractive index measured below the gap by 3% on average, while Abbe numbers were about a quarter too high, and absorption near the edge was often only half the measured."}, "notes": ["Local fields would lower the index and the absorption most for light polarised perpendicular to its chains.", "The onsets share the error of HSE06's gap. In our tests on 19 crystals other than halides to which it gave over 6 eV, HSE06 missed the measured gap, mostly an edge of absorption, by 0.65 eV on average, and was usually too narrow.", "The remaining notes are on the crystal's structure and ground state.", "The gap in r²SCAN+rVV10 is typically 20 to 30% too narrow, by our tests."], "values": {"refractive_index_at_long_wavelengths": 1.59, "electronic_permittivity": 2.52, "refractive_index_at_589_nm": 1.6, "refractive_index_at_589_nm_by_polarisation": {"at 7° from a": 1.58, "along b": 1.61, "nearly perpendicular to the ab plane": 1.61}, "birefringence_at_long_wavelengths": 0.034, "birefringence_at_589_nm": 0.035, "abbe_number": 57, "onset_of_direct_absorption_at_1_per_μm_eV": 6.44, "onset_above_band_gap_eV": 0.1, "onset_of_direct_absorption_at_10_per_μm_eV": 6.52, "direct_absorption_at_589_nm_per_μm": 0, "efficiency_of_an_ideal_solar_cell_0.5_μm_thick_by_direct_absorption_percent": 0.0}, "structure": {"cell": {"a": 20.112, "b": 8.481, "c": 8.037, "beta": 107.83}, "sites": [["N", "8f", 0.0903, 0.1403, 0.0031], ["H", "8f", 0.0474, 0.1986, 0.019], ["H", "8f", 0.0856, 0.1418, 0.8703], ["H", "8f", 0.0901, 0.0247, 0.0461], ["H", "8f", 0.1319, 0.1773, 0.3422], ["H", "8f", 0.1459, 0.3487, 0.0888], ["H", "8f", 0.1959, 0.0516, 0.3071], ["H", "8f", 0.1961, 0.1925, 0.0444], ["H", "8f", 0.2113, 0.3985, 0.413], ["H", "8f", 0.2245, 0.2027, 0.6532], ["Zn", "4e", 0, 0.4728, 0.25], ["C", "8f", 0.1557, 0.2222, 0.1043], ["C", "8f", 0.1776, 0.174, 0.2951], ["C", "8f", 0.2341, 0.2818, 0.4077], ["O", "8f", 0.0182, 0.3339, 0.4545], ["O", "8f", 0.0849, 0.4206, 0.75], ["O", "8f", 0.0898, 0.1497, 0.6601], ["S", "8f", 0.0908, 0.3181, 0.5968]], "relaxed_in": "r²SCAN+rVV10", "starting_structure": "a measured one from the Crystallography Open Database"}, "ground_state": {"method": "r²SCAN+rVV10", "program": "dft", "energy_above_hull_meV_per_atom": 134, "magnetic_order": "none"}, "notes_on_the_results": {"notes": ["Every transition is moved up by 1.16 eV, which makes the least direct gap 6.36 eV, as in HSE06. That is also its band gap, to within 0.02 eV.", "The transition across r²SCAN+rVV10's least direct gap, at Γ, is forbidden or nearly so: its Kane energy 2|p|²/m is under 0.01 eV. The first transition at that point whose mean Kane energy is 1 eV or more lies 1.15 eV higher.", "Some polarisation reaches 1 per μm at 6.43 eV, and at 6.54 eV all of them do, a spread of 0.11 eV. The first polarisation lies at 17° from c and the last along b, 90° apart.", "Up to 13 eV, the mean ε₂, smoothed, has peaks of 1.6 at 7.4 eV, 1.6 at 8.3 eV and 1.7 at 9.4 eV.", "The remaining notes are on the crystal's structure and ground state.", "Its volume ends 5% smaller than in the measured structure from which it began. The calculation leaves out thermal and zero-point expansion."]}, "run_times": {"this_property": ["HSE06 single point with band energies (70 atoms, 9 k-points, bands at 6 k-points): 55 s on 16 vCPUs (AMD EPYC).", "r²SCAN+rVV10 single point with independent-particle optics, 2 runs (70 atoms, 32 k-points): 35 s (1 k-point for the optics, 111 empty bands) and 7.7 min (163 empty bands) on 16 vCPUs (AMD EPYC).", "Together these used 2.5 vCPU-hours."]}}